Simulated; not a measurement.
{"material": "amorphous SiO₂/largely crystalline HfO₂ with an oxide layer of 50% W and 50% Yb, at 10.9×10¹⁴ cations/cm²", "family": "thinner and thicker dipole layers between amorphous silica and largely crystalline hafnia", "design": {"dopant": "Yb", "codopant": "W", "share": 50, "cations": 12}, "added_cations_1e14_per_cm2": {"W": 5.44, "Yb": 5.44}, "method": "Learned potentials made this structure. NEP89 quenched the two films, and PET-MAD relaxed them, and then, with every mass set to 25 u, melted the middle of the stack at 5000 K, held it at 3200 K for 4.5 ps, cooled it to 1400 K in 9 ps and then to 100 K, and relaxed it. r²SCAN in VASP at 420 eV (PAW, Γ point, dipole correction) then relaxed it for up to 12 steps, towards 0.12 eV/Å. Atoms tagged 0 stayed where the potentials put them, and those tagged 2 moved as one body. A threshold shift is the vacuum step of a blank, which is the same stack with a layer of HfO₂, less this stack's. The learned potential is poor for open 4f shells, so it melted Lu in place of Yb, and only the DFT relaxation tells the two apart. There Yb is trivalent, with its 4f electrons held in the core, so their levels are left out of the gap. Our DFT code has no PAW file of Eu, Gd or Yb with 4f in the core, so VASP calculated these cells. The undoped ones are our DFT code's. The blank's layer has as many cations as this one. What HSE06 adds to the blank is taken from a blank with eight. No cell was tested for whether bonds still join the silica to the hafnia.", "check_against_measurements": "At this dose the method failed its check. With La, Al and Y, mean shifts from the blank were 0.37 V off, where predicting no shift gives 0.29, though the three came out in the measured order. From the stack with no layer, which wasn't the check's zero, they were 0.20 V off. The measured values were interpolated or scaled from other doses, and the other elements and quantities are unchecked at this one. No measured shift was compared for W. No measured shift was compared for Yb.", "limits": "There is no silicon channel, gate metal or fixed charge, and the layer was put at the interface by hand. The potentials have no explicit long-range electrostatics. PET-MAD's energies favour large dipoles more than r²SCAN's do, so it probably exaggerates differences between layers. The slab's free faces can set its gap. The melt's height is fixed by an assumed volume for each oxide, which the added thickness mostly repeats.", "note": "This is one small glass. Its step scatters from glass to glass by 0.6 to 1.2 V, depending on the layer, so only the mean of many is a prediction. A state's shares are of its weight inside VASP's PAW spheres, and another division would give other shares.", "zero_of_the_shifts": "The blank only adds HfO₂ to HfO₂, which should shift nothing, yet its vacuum step lies 0.41 ± 0.05 V from that of the stack with no layer, for an unknown cause. So the zero of these shifts is unsure by about that much, and those from the blank were mostly more negative than the measured ones. This layer's mean shift is negative from the blank and positive from the stack with no layer, so the calculation doesn't show which way it moves a threshold.", "threshold_shift_of_all_cells_V": {"mean": -0.281, "standard_error": 0.092, "cells": 128, "mean_from_the_stack_with_no_layer": 0.129}, "r2SCAN": {"vacuum_step_hafnia_less_silica_eV": -1.155, "slab_gap_eV": 3.354, "highest_filled_state_shares": {"O": 0.95, "Si": 0.0, "Hf": 0.05, "Yb": 0.0, "W": 0.0}, "lowest_empty_state_shares": {"O": 0.24, "Si": 0.0, "Hf": 0.02, "Yb": 0.03, "W": 0.71}, "threshold_shift_V": -0.655, "largest_force_left_eV_per_angstrom": 0.351, "dopants": {"W": {"effective_coordination_number": 4.19, "oxygen_bond_angstrom": 1.816, "share_of_its_oxygens_on_Si": 0.16, "share_of_its_oxygens_on_Hf": 0.2}, "Yb": {"effective_coordination_number": 5.17, "oxygen_bond_angstrom": 2.203, "share_of_its_oxygens_on_Si": 0.31, "share_of_its_oxygens_on_Hf": 0.28}}, "Si_O_Si_bridges": 42, "oxygens_on_one_Si": 12, "O_O_bonds": 0}, "structure_from_the_learned_potentials": {"cell_angstrom": [10.5, 10.5, 32.0], "elements": "O Si Si Si O O O Si O O O Si Si O Si O Si Si Si O Si O O Si O O O Si Si O O O O O Si O O Si O O Si O O O O Si O O Si O O O O Si O Si O O O Si Si O O Si O O O O O O O O Hf O O Hf O O O O Hf O O Hf Hf O Hf O O O Hf O Hf O O O O O Hf O Hf O O O Hf O O Hf O O Hf Hf O O Hf O O O O Hf Hf O O O O Hf O Hf O O Hf O O O Hf O O O Hf O Hf O O Hf Yb O O O O O O O Yb W O O O O Yb O O O O O O W O Yb W O O W Yb O O O O W O O O W Yb", "tags": "111000111110010001101110010110011100010110000011001010110000011100100001212122111212211222111112212121112212111121222211221111222212112222221121111111111111111111111111111111111111111", "positions_angstrom": [[0.635, 8.788, 18.998], [4.52, 3.852, 11.553], [6.407, 7.322, 9.348], [1.159, 3.825, 6.154], [6.919, 7.622, 6.17], [6.469, 1.469, 6.392], [0.119, 4.146, 10.113], [0.337, 3.613, 11.648], [4.279, 0.478, 14.101], [1.945, 0.211, 13.342], [5.246, 8.123, 10.165], [8.874, 3.632, 6.48], [10.361, 4.846, 8.655], [5.046, 3.545, 21.171], [3.841, 4.795, 5.958], [1.033, 4.197, 7.741], [7.846, 0.888, 7.069], [7.332, 0.247, 10.16], [4.53, 9.581, 10.171], [4.77, 3.497, 5.559], [7.378, 5.064, 11.239], [9.725, 1.422, 9.954], [1.282, 2.291, 11.823], [8.081, 8.376, 7.054], [1.217, 0.791, 8.391], [7.961, 3.858, 10.25], [1.856, 8.238, 7.572], [5.853, 5.059, 18.1], [0.268, 0.132, 9.505], [8.982, 2.022, 6.773], [10.392, 9.069, 9.024], [5.888, 4.681, 11.737], [9.269, 8.316, 13.038], [8.258, 5.461, 12.511], [2.26, 1.358, 7.288], [3.602, 4.779, 7.557], [3.718, 9.927, 8.782], [8.681, 2.482, 10.755], [2.317, 4.683, 5.366], [7.408, 1.568, 11.158], [3.43, 9.923, 13.172], [7.567, 8.204, 8.613], [1.594, 2.268, 6.14], [10.159, 4.002, 5.528], [4.715, 6.122, 5.637], [6.066, 3.047, 6.442], [5.17, 8.786, 16.205], [5.75, 0.107, 10.143], [0.318, 7.854, 8.047], [0.245, 6.421, 8.821], [1.11, 10.364, 10.856], [8.157, 9.908, 6.513], [5.896, 6.19, 14.685], [4.162, 3.597, 8.5], [9.414, 2.981, 12.098], [8.68, 9.737, 12.587], [7.372, 3.883, 5.918], [3.384, 2.216, 8.101], [7.768, 0.681, 8.654], [3.17, 9.232, 7.405], [5.41, 7.195, 6.646], [4.003, 3.976, 10.026], [8.249, 9.666, 10.939], [0.878, 0.729, 12.202], [5.585, 6.609, 8.162], [2.811, 0.039, 6.512], [3.772, 9.826, 11.579], [9.612, 7.793, 6.927], [8.996, 4.578, 7.802], [4.389, 8.449, 6.714], [5.712, 3.369, 8.014], [4.329, 4.628, 18.242], [4.249, 0.014, 26.205], [9.102, 10.404, 17.764], [5.721, 0.015, 24.82], [3.28, 0.006, 22.475], [2.956, 8.771, 26.578], [8.241, 7.013, 24.626], [4.515, 6.859, 20.597], [4.412, 5.397, 22.777], [0.596, 1.583, 21.352], [8.245, 3.514, 24.627], [9.921, 6.949, 20.961], [4.249, 3.514, 26.208], [6.833, 5.267, 25.112], [1.814, 5.362, 23.012], [0.604, 5.292, 21.353], [5.716, 7.015, 24.818], [0.15, 1.764, 26.628], [0.15, 8.765, 26.631], [5.899, 1.734, 21.362], [9.626, 5.227, 22.778], [8.618, 3.405, 22.512], [7.202, 10.49, 20.954], [1.835, 10.428, 21.088], [2.996, 0.015, 24.62], [5.397, 8.763, 26.634], [3.358, 7.264, 17.57], [9.501, 3.514, 26.209], [6.018, 1.507, 19.047], [1.583, 5.269, 25.106], [4.661, 0.075, 20.841], [10.251, 3.458, 21.09], [1.913, 1.892, 22.862], [1.586, 1.766, 25.105], [0.465, 7.017, 24.816], [7.097, 8.852, 22.965], [6.836, 1.764, 25.114], [9.691, 1.659, 22.846], [7.102, 1.719, 23.032], [5.923, 8.817, 21.182], [8.548, 6.993, 22.506], [5.721, 3.515, 24.821], [7.153, 5.112, 22.819], [1.585, 8.767, 25.104], [0.47, 0.016, 24.815], [0.148, 5.266, 26.631], [5.394, 5.266, 26.634], [3.378, 8.472, 13.821], [3.412, 3.613, 22.498], [9.499, 7.015, 26.208], [8.247, 0.008, 24.628], [7.734, 2.678, 20.83], [6.079, 8.879, 19.092], [4.396, 8.721, 22.557], [8.494, 10.468, 22.546], [2.994, 3.517, 24.624], [9.504, 0.012, 26.207], [8.207, 5.267, 26.582], [8.21, 1.767, 26.583], [0.587, 8.712, 21.139], [2.954, 5.27, 26.577], [2.425, 4.278, 20.86], [8.66, 5.43, 15.174], [6.834, 8.765, 25.111], [2.989, 7.024, 24.622], [0.468, 3.517, 24.816], [2.957, 1.767, 26.577], [4.246, 7.016, 26.206], [5.398, 1.764, 26.634], [3.216, 7.027, 22.473], [3.75, 9.751, 18.404], [8.207, 8.764, 26.584], [5.899, 5.41, 21.221], [2.512, 1.32, 15.449], [5.892, 6.651, 17.642], [1.538, 6.223, 14.493], [7.385, 10.324, 13.329], [1.839, 3.056, 14.367], [3.178, 1.931, 19.531], [7.102, 7.127, 21.12], [1.913, 7.022, 20.867], [6.076, 1.432, 13.281], [4.929, 8.244, 17.839], [0.685, 4.858, 12.607], [0.826, 4.881, 18.905], [9.06, 3.038, 18.021], [6.575, 4.347, 16.778], [9.788, 6.424, 13.594], [9.896, 0.384, 12.733], [3.363, 4.729, 12.376], [0.552, 1.751, 19.25], [1.841, 8.679, 22.915], [4.381, 1.729, 22.76], [4.042, 1.548, 16.939], [0.077, 9.439, 17.41], [3.675, 4.928, 15.068], [3.847, 7.108, 15.247], [2.346, 4.691, 13.908], [1.317, 10.434, 16.527], [6.691, 4.915, 19.434], [6.987, 4.851, 15.068], [8.298, 1.236, 19.284], [7.229, 6.333, 10.265], [6.735, 3.299, 14.22], [4.651, 2.382, 12.09], [10.161, 8.133, 16.361], [0.303, 3.228, 18.272], [9.653, 8.779, 22.645], [9.753, 0.092, 20.815], [1.204, 2.856, 16.825], [4.293, 0.999, 18.624], [2.897, 5.739, 19.222]]}, "structure_after_r2SCAN": {"cell_angstrom": [10.5, 10.5, 32.0], "elements": "O Si Si Si O O O Si O O O Si Si O Si O Si Si Si O Si O O Si O O O Si Si O O O O O Si O O Si O O Si O O O O Si O O Si O O O O Si O Si O O O Si Si O O Si O O O O O O O O Hf O O Hf O O O O Hf O O Hf Hf O Hf O O O Hf O Hf O O O O O Hf O Hf O O O Hf O O Hf O O Hf Hf O O Hf O O O O Hf Hf O O O O Hf O Hf O O Hf O O O Hf O O O Hf O Hf O O Hf Yb O O O O O O O Yb W O O O O Yb O O O O O O W O Yb W O O W Yb O O O O W O O O W Yb", "tags": "111000111110010001101110010110011100010110000011001010110000011100100001212122111212211222111112212121112212111121222211221111222212112222221121111111111111111111111111111111111111111", "positions_angstrom": [[0.981, 8.624, 18.662], [4.525, 3.862, 11.557], [6.426, 7.308, 9.354], [1.159, 3.825, 6.154], [6.919, 7.622, 6.17], [6.469, 1.469, 6.392], [0.135, 4.133, 10.102], [0.408, 3.606, 11.635], [4.364, 0.424, 14.052], [2.014, 0.19, 13.324], [5.271, 8.115, 10.164], [8.874, 3.632, 6.48], [10.361, 4.846, 8.655], [5.61, 3.441, 20.875], [3.841, 4.795, 5.958], [1.033, 4.197, 7.741], [7.846, 0.888, 7.069], [7.367, 0.232, 10.157], [4.547, 9.572, 10.159], [4.77, 3.497, 5.559], [7.395, 5.053, 11.263], [9.744, 1.417, 9.951], [1.337, 2.271, 11.799], [8.081, 8.376, 7.054], [1.217, 0.791, 8.391], [8.007, 3.855, 10.3], [1.856, 8.238, 7.572], [6.35, 4.946, 17.75], [0.282, 0.123, 9.508], [8.982, 2.022, 6.773], [10.392, 9.069, 9.024], [5.899, 4.685, 11.705], [9.411, 8.28, 12.905], [8.23, 5.378, 12.624], [2.26, 1.358, 7.288], [3.602, 4.779, 7.557], [3.718, 9.927, 8.782], [8.736, 2.471, 10.787], [2.317, 4.683, 5.366], [7.455, 1.55, 11.17], [3.476, 9.881, 13.153], [7.567, 8.204, 8.613], [1.594, 2.268, 6.14], [10.159, 4.002, 5.528], [4.715, 6.122, 5.637], [6.066, 3.047, 6.442], [5.725, 8.742, 15.957], [5.783, 0.09, 10.19], [0.318, 7.854, 8.047], [0.245, 6.421, 8.821], [1.143, 10.343, 10.845], [8.157, 9.908, 6.513], [6.258, 6.135, 14.41], [4.162, 3.597, 8.5], [9.49, 2.977, 12.114], [8.77, 9.697, 12.536], [7.372, 3.883, 5.918], [3.384, 2.216, 8.101], [7.768, 0.681, 8.654], [3.17, 9.232, 7.405], [5.41, 7.195, 6.646], [4.008, 3.939, 10.03], [8.327, 9.666, 10.895], [0.94, 0.711, 12.196], [5.585, 6.609, 8.162], [2.811, 0.039, 6.512], [3.784, 9.805, 11.556], [9.612, 7.793, 6.927], [8.996, 4.578, 7.802], [4.389, 8.449, 6.714], [5.712, 3.369, 8.014], [4.829, 4.53, 17.984], [4.798, -0.098, 25.832], [9.418, 10.251, 17.403], [6.271, -0.096, 24.447], [3.804, -0.094, 22.134], [3.506, 8.66, 26.204], [8.791, 6.902, 24.253], [5.058, 6.791, 20.226], [4.95, 5.318, 22.393], [1.138, 1.392, 20.958], [8.794, 3.403, 24.254], [10.442, 6.828, 20.638], [4.799, 3.403, 25.835], [7.383, 5.156, 24.739], [2.363, 5.245, 22.646], [1.164, 5.193, 20.969], [6.266, 6.904, 24.445], [0.7, 1.652, 26.255], [0.699, 8.654, 26.258], [6.436, 1.633, 21.061], [10.177, 5.047, 22.365], [9.158, 3.271, 22.148], [7.729, 10.405, 20.638], [2.347, 10.252, 20.764], [3.545, -0.096, 24.246], [5.946, 8.652, 26.26], [3.88, 7.206, 17.25], [10.051, 3.403, 25.835], [6.446, 1.436, 18.794], [2.132, 5.157, 24.733], [5.192, -0.032, 20.547], [10.866, 3.327, 20.562], [2.455, 1.781, 22.47], [2.136, 1.655, 24.732], [1.015, 6.906, 24.442], [7.627, 8.758, 22.614], [7.386, 1.653, 24.74], [10.244, 1.56, 22.435], [7.666, 1.616, 22.687], [6.46, 8.711, 20.878], [9.085, 6.833, 22.154], [6.271, 3.404, 24.448], [7.706, 4.997, 22.446], [2.135, 8.656, 24.73], [1.02, -0.095, 24.441], [0.697, 5.154, 26.258], [5.944, 5.154, 26.261], [3.497, 8.415, 13.776], [3.952, 3.517, 22.128], [10.048, 6.904, 25.835], [8.797, -0.103, 24.254], [8.281, 2.572, 20.495], [6.67, 8.815, 18.814], [4.916, 8.616, 22.216], [9.038, 10.335, 22.207], [3.543, 3.406, 24.251], [10.053, -0.099, 25.834], [8.757, 5.156, 26.208], [8.76, 1.656, 26.21], [1.068, 8.58, 20.82], [3.503, 5.159, 26.204], [3.008, 4.225, 20.487], [9.064, 5.315, 15.063], [7.384, 8.654, 24.738], [3.539, 6.913, 24.249], [1.018, 3.406, 24.442], [3.507, 1.656, 26.203], [4.796, 6.905, 25.833], [5.947, 1.653, 26.261], [3.746, 6.93, 22.119], [4.253, 9.626, 18.207], [8.757, 8.653, 26.211], [6.427, 5.315, 20.859], [2.747, 1.382, 15.4], [6.386, 6.565, 17.378], [1.552, 6.178, 14.529], [7.455, 10.207, 13.292], [1.963, 3.07, 14.32], [3.53, 1.771, 19.443], [7.627, 7.02, 20.804], [2.438, 6.933, 20.522], [6.159, 1.342, 13.177], [5.472, 8.181, 17.6], [0.777, 4.867, 12.559], [1.246, 4.931, 18.706], [9.466, 3.029, 17.798], [6.944, 4.282, 16.364], [10.062, 6.5, 13.62], [9.953, 0.371, 12.725], [3.397, 4.816, 12.311], [0.8, 1.489, 18.915], [2.367, 8.553, 22.581], [4.918, 1.618, 22.434], [4.372, 1.469, 16.809], [0.392, 9.266, 17.079], [3.866, 4.991, 14.952], [4.427, 7.096, 15.039], [2.438, 4.733, 13.899], [1.653, 10.318, 16.299], [7.218, 4.79, 19.077], [7.41, 4.78, 14.625], [8.785, 1.094, 18.979], [7.264, 6.338, 10.3], [7.096, 3.141, 13.939], [4.662, 2.416, 12.155], [10.473, 7.996, 15.956], [0.67, 3.194, 18.243], [10.168, 8.624, 22.34], [10.281, -0.122, 20.526], [1.681, 2.845, 16.836], [4.697, 0.904, 18.48], [3.363, 5.707, 18.827]]}, "run_times": ["melt and quench of 2 cells with the learned potential PET-MAD, 64 runs (183 atoms): 2,363 to 5,221 s each on 4 vCPUs (AMD EPYC, Intel Xeon).", "r²SCAN relaxation in VASP, 128 runs (183 atoms): 1,918 to 6,652 s each on 16 vCPUs (AMD EPYC, Intel Xeon).", "HSE06 single point in VASP, 4 runs (183 atoms): 1,917 to 3,871 s each on 16 vCPUs (AMD EPYC)."]}